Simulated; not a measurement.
{"formula": "GeSi3", "space_group": "P-4m2", "property": "point defect", "of": {"defect": "P on Ge's site"}, "method": {"name": "HSE06 supercell at one k-point, with the atoms relaxed from where r²SCAN left them after a search in PBEsol, and corrected for its size, with r²SCAN's changes of energy in a larger supercell of 96 atoms", "program": "VASP 6.6.1, with our DFT code for the band gap and the permittivities, and pydefect 0.10.1 for the correction", "known_error": "Twenty donors' levels were 0.13 eV from measured ones on average, but the eight deeper than 0.1 eV were 0.3 off and the worst 1.2; those tests had no larger supercell and no relaxation in the hybrid."}, "notes": ["Charges from +1 to −1 were calculated, in a supercell of 48 atoms whose images lie 10.3 Å apart. There, at one mean-value k-point, away from Γ, VASP relaxed seven defect structures with PBEsol, and then, with r²SCAN, the best at each charge that the defect held. A relaxation stops, often at its first step in the second functional, once it is predicted to gain under 4 meV more in the first or 8 meV in the second, and that gain is counted. One that runs out of steps may have up to 50 meV left. The size correction (after Kumagai and Oba) uses a static permittivity of 12.3.", "A DX centre isn't ruled out, since the search has missed that deep state of charge −1 in other such donors. Only the nearest neighbours are listed, so longer bonds may be left out.", "A shallow level's depth isn't the hybrid's own, since the model takes its mass and permittivity from the study in r²SCAN."], "caution": "Some of these results are doubtful; see the notes after them.", "values": {"host_band_gap_eV": 0.93, "stable_charges": [1, 0], "further_charges_may_be_stable": true, "transition_levels": [{"charges": "+1/0", "above_valence_band_eV": 0.9, "below_conduction_band_eV": 0.03, "kind": "shallow donor"}]}, "structure": {"cell": {"a": 3.885, "c": 5.493}, "sites": [["Ge", "1a", 0, 0, 0], ["Si", "1c", 0.5, 0.5, 0.5], ["Si", "2g", 0, 0.5, 0.2549]], "relaxed_in": "r²SCAN", "starting_structure": "an ordered model of a disordered alloy, made by putting other elements into a structure from the Materials Project or the Crystallography Open Database and relaxing it with the learned potential PET-OMat"}, "ground_state": {"method": "r²SCAN", "program": "our DFT code", "energy_above_hull_meV_per_atom": 8, "magnetic_order": "none"}, "notes_on_the_results": {"notes": ["VASP then relaxed the perfect cell and two of the defect's structures in HSE06, on the same lattice. The perfect cell's atoms hardly moved. The valence-band top is the perfect cell's highest level, moved by r²SCAN's step from its k-point to the true top, and the gap of 0.9 eV is HSE06's by our DFT code.", "With r²SCAN, VASP also relaxed the states that are stable or nearly so in a larger supercell, of 96 atoms whose images lie 13.5 Å apart, and corrected them likewise. That changed their energies by +0.01 eV at +1. HSE06 wasn't run in that cell, and its energies at those charges are given the same changes.", "As the Fermi level rises through the gap, the defect's charge goes from +1 to 0. (+1/0) is shallow: no deeper state of its electron was found, and a hydrogen-like model with a calculated band mass of 0.33 free-electron masses binds it by roughly 0.03 eV. No negative state was found to be stable in the gap.", "Counting from the valence-band top, the study from r²SCAN's energies, in the same gap, has (+1/0) shallow, about 0.03 eV from the conduction-band bottom by a hydrogen-like model.", "At a charge of +1, it has 4 Si at 2.34 Å, where Ge had 4 Si at 2.39 Å.", "In HSE06 some of the charge is in a band at a charge of 0, so that state is left out.", "The defect's own relaxation in HSE06 gained 0.00 eV at +1.", "These further numbers aren't settled. A state at a charge of 0 isn't counted, since some of the charge is in a band. If it is counted, then by HSE06's own states, at +1 and 0, (+1/0) lies 0.24 eV inside the conduction band. The energy of so spread an electron depends on the cell. At its one k-point, the perfect crystal's lowest empty level lies 0.66 eV above the conduction-band bottom, and the electron gains up to 0.13 eV by exchange with itself.", "The remaining notes are on the crystal's structure and ground state.", "At its size, the gap in r²SCAN is typically 20 to 40% too narrow, by our tests, and can be under half the real one."]}, "run_times": {"this_property": ["Our DFT code, r²SCAN single point (4 atoms, 108 k-points): 3 s on 4 vCPUs (AMD EPYC).", "Our DFT code, HSE06 single point with band energies (4 atoms, 245 k-points, bands at 4 k-points): 32 s on 16 vCPUs (AMD EPYC).", "Our DFT code, r²SCAN single point with band energies (4 atoms, 216 k-points, bands at 4 k-points): 5 s on 4 vCPUs (AMD EPYC).", "Our DFT code, r²SCAN DFPT Γ-point phonons, permittivity and Born charges with their ground state (4 atoms, 256 k-points, 1,372-point k-mesh for the density and further k-points of its own for the field's response): 28 s on 4 vCPUs (AMD EPYC).", "pydefect, finite-size charge corrections, 8 runs: 2 to 3 s each on 4 vCPUs (AMD EPYC), summing to 17 s.", "Its runs, timed or not, include those on the perfect crystal, and the semilocal search for the defect's structures."]}}